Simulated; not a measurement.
{"material": "amorphous Ta₀.₈Si₀.₂O₂.₀₆N₀.₂₃ on Si₃Ge", "family": "amorphous insulators on silicon, germanium and other cubic channels", "design": {"channel": "Si3Ge", "host": "Ta", "guest": "Si", "share": 0.2, "nitrogen": 0.1}, "what": "one periodic stack of amorphous Ta₀.₈Si₀.₂O₂.₀₆N₀.₂₃ and Si₃Ge(001), with two interfaces", "formula": "Ta28Ge24N10O85Si71", "method": "A stack is periodic, with two abrupt interfaces on Si₃Ge(001), and has no native oxide, interlayer, hydrogen or fixed charge. The insulator has just enough extra anions to take the electrons of the faces' cut bonds. The channel is an unstrained, ordered cell of eight atoms, and not a random alloy. The insulator was melted and quenched between the faces by the learned potential PET-MAD, with every mass set to 25 u, under restraints that keep the channel whole, its back bonds free of anions, the anions apart and the film unpolarised. Then r²SCAN relaxed it for up to about eight steps at one k-point, with the channel's inner planes held, and lined up the two sides by the potentials at their atoms. The insulator's edges are medians over 6 cells of the glass alone, which PET-MAD quenched and r²SCAN relaxed. They are from PBE0 with 1/ε∞ of exact exchange, in one snapshot of PET-MAD's zero-point and 300 K vibrations. The channel's edges are HSE06's at r²SCAN's lattice, with the valence edge raised as spin–orbit coupling raises r²SCAN's. The code is our DFT code, but for the channel's lattice and spin–orbit shift and the glass's ε∞, which are VASP's.", "check_against_measurements": {"summary": "This method failed its check, against internal photoemission from one group on 12 channels and photoemission from seven groups on silicon. Between channels, a change in the insulator's conduction edge over the channel's valence edge was 0.68 eV off (root mean square), where 0.5 was allowed and predicting no change gives 0.70. A change of insulator was 0.69 eV off for electrons, against 0.64, and 0.87 for holes, against 0.92. Without silica, both were about twice as far off as predicting no change. Against internal photoemission, the conduction edges of insulators other than silica lay 0.5 eV too low on silicon, on average, and 0.5 eV too high on germanium. Barriers for holes were 0.7 eV too high on average, and Al₂O₃'s and HfO₂'s on silicon 0.9 to 2.3 eV too high. Nine of the alloy channels weren't compared, SiGe among them. The channel's gap, which the barrier for electrons subtracts, is unchecked, as are the density, the permittivity and the bonds.", "properties": {}}, "caveats": ["The potential feels no long-range field, and it sets where the ions near the interface end up, and so the interface's dipole. Melting eight pairs again in r²SCAN moved their mean barriers by up to 0.7 eV, and the standard errors leave that out.", "A stack has a gap if r²SCAN gives it over 0.3 eV at its one k-point. The others are averaged in, and the mean is unsound if they are the majority.", "By our own rule, a cell is partly crystallised if its cations' strongest Bragg peak is over half a perfect crystal's. Glassy ones have 0.15 to 0.4 of it, and some lie between.", "The hybrid's gaps of these glasses can miss those of real films by about 2 eV either way. Silica's is 9.9 eV against a measured 8.9 (Afanas'ev and Stesmans, 2000)."], "against_photoemission": "This very pair wasn't compared. In the check's Ta₂O₅ on Si, the barrier for holes is 0.53 eV above one group's measured value. Nitrogen moves the valence edge, and this design may miss by another amount.", "this_stack": {"electron_barrier_ev": 1.323, "hole_barrier_ev": 2.955, "r2scan_gap_at_one_k_point_ev": 0.963}, "mean_of_all_stacks": {"electron_barrier_ev": 0.597, "hole_barrier_ev": 3.68, "percent_with_a_gap": 70.0}, "partly_crystallised": false, "strongest_bragg_peak_of_the_cations": 0.195, "mean_atom_of_the_channel_faces": {"bonds_to_insulator_anions": 2.0, "bonds_to_insulator_cations": 0.0, "bonds_along_the_face": 0.0, "share_with_under_four_bonds": 0.062}, "largest_force_left_ev_angstrom": 0.244, "quench_ps": 13.8, "structure_from_learned_potential": {"lattice_angstrom": [[10.99, 0.0, 0.0], [0.0, 10.99, 0.0], [0.0, 0.0, 31.946]], "sites_fractional": [["Si", 0.0116, 0.0261, 0.4334], ["Si", 0.2263, 0.2246, 0.4287], ["Si", 0.0346, 0.5126, 0.4362], ["Si", 0.2924, 0.7897, 0.4275], ["Si", 0.4914, 0.0321, 0.4365], ["Si", 0.7142, 0.2208, 0.427], ["Si", 0.5005, 0.5514, 0.4392], ["Si", 0.7175, 0.7224, 0.4181], ["Ge", 0.1199, 0.3714, 0.3883], ["Si", 0.3742, 0.1319, 0.3858], ["Ge", 0.1231, 0.8804, 0.3909], ["Si", 0.3786, 0.6359, 0.386], ["Ge", 0.6046, 0.3844, 0.3946], ["Si", 0.8712, 0.1261, 0.3879], ["Ge", 0.6158, 0.8923, 0.3896], ["Si", 0.8937, 0.6291, 0.3911], ["Si", 0.9956, 0.2486, 0.3442], ["Ge", 0.2506, 0.0011, 0.344], ["Si", 0.0041, 0.7538, 0.3452], ["Ge", 0.2509, 0.5018, 0.3454], ["Si", 0.4999, 0.2561, 0.3447], ["Ge", 0.7522, 1.0, 0.3437], ["Si", 0.5042, 0.7543, 0.3437], ["Ge", 0.7511, 0.4986, 0.3486], ["Si", 0.1236, 0.1264, 0.301], ["Si", 0.3764, 0.3736, 0.301], ["Si", 0.1236, 0.6264, 0.301], ["Si", 0.3764, 0.8736, 0.301], ["Si", 0.6236, 0.1264, 0.301], ["Si", 0.8764, 0.3736, 0.301], ["Si", 0.6236, 0.6264, 0.301], ["Si", 0.8764, 0.8736, 0.301], ["Si", 0.9986, 0.0014, 0.259], ["Si", 0.2514, 0.2486, 0.259], ["Si", 0.9986, 0.5014, 0.259], ["Si", 0.2514, 0.7486, 0.259], ["Si", 0.4986, 0.0014, 0.259], ["Si", 0.7514, 0.2486, 0.259], ["Si", 0.4986, 0.5014, 0.259], ["Si", 0.7514, 0.7486, 0.259], ["Ge", 0.1236, 0.3736, 0.216], ["Si", 0.3764, 0.1264, 0.216], ["Ge", 0.1236, 0.8736, 0.216], ["Si", 0.3764, 0.6264, 0.216], ["Ge", 0.6236, 0.3736, 0.216], ["Si", 0.8764, 0.1264, 0.216], ["Ge", 0.6236, 0.8736, 0.216], ["Si", 0.8764, 0.6264, 0.216], ["Si", 0.9986, 0.2486, 0.172], ["Ge", 0.2514, 0.0014, 0.172], ["Si", 0.9986, 0.7486, 0.172], ["Ge", 0.2514, 0.5014, 0.172], ["Si", 0.4986, 0.2486, 0.172], ["Ge", 0.7514, 0.0014, 0.172], ["Si", 0.4986, 0.7486, 0.172], ["Ge", 0.7514, 0.5014, 0.172], ["Si", 0.1236, 0.1264, 0.129], ["Si", 0.3764, 0.3736, 0.129], ["Si", 0.1236, 0.6264, 0.129], ["Si", 0.3764, 0.8736, 0.129], ["Si", 0.6236, 0.1264, 0.129], ["Si", 0.8764, 0.3736, 0.129], ["Si", 0.6236, 0.6264, 0.129], ["Si", 0.8764, 0.8736, 0.129], ["Si", 0.0, 0.9978, 0.0871], ["Si", 0.2579, 0.2484, 0.0881], ["Si", 0.9986, 0.4999, 0.0869], ["Si", 0.2541, 0.7445, 0.087], ["Si", 0.5015, 0.0016, 0.0866], ["Si", 0.7517, 0.2469, 0.0843], ["Si", 0.5052, 0.4943, 0.087], ["Si", 0.7519, 0.7438, 0.0887], ["Ge", 0.124, 0.3679, 0.0468], ["Si", 0.3982, 0.1452, 0.0441], ["Ge", 0.1167, 0.8586, 0.0451], ["Si", 0.3865, 0.6233, 0.0459], ["Ge", 0.6222, 0.3673, 0.0394], ["Si", 0.8804, 0.1217, 0.0423], ["Ge", 0.6154, 0.8567, 0.047], ["Si", 0.8727, 0.6216, 0.0448], ["Si", 0.0371, 0.217, 0.0033], ["Ge", 0.2552, 0.0085, 0.0177], ["Si", 0.9705, 0.757, 0.9997], ["Ge", 0.27, 0.4828, 0.0063], ["Si", 0.4847, 0.284, 0.9862], ["Ge", 0.7646, 0.9635, 0.0072], ["Si", 0.5229, 0.7156, 0.9983], ["Ge", 0.7403, 0.5071, 0.9975], ["N", 0.2791, 0.7501, 0.4792], ["O", 0.0284, 0.4816, 0.9079], ["N", 0.4167, 0.5332, 0.4861], ["Ta", 0.5392, 0.8416, 0.7992], ["O", 0.3648, 0.9475, 0.9836], ["O", 0.1603, 0.9286, 0.5856], ["O", 0.8759, 0.4034, 0.6856], ["O", 0.019, 0.0834, 0.6863], ["Ta", 0.0802, 0.2781, 0.7921], ["O", 0.6111, 0.4799, 0.5904], ["O", 0.2225, 0.5277, 0.8765], ["O", 0.2149, 0.5734, 0.5355], ["Ta", 0.6585, 0.9502, 0.905], ["O", 0.8803, 0.8665, 0.9856], ["Ta", 0.0385, 0.9399, 0.5338], ["O", 0.1155, 0.1312, 0.4398], ["O", 0.0329, 0.8179, 0.6491], ["O", 0.8446, 0.6032, 0.872], ["N", 0.6276, 0.634, 0.444], ["O", 0.5554, 0.2016, 0.8515], ["O", 0.5028, 0.7102, 0.8354], ["O", 0.4444, 0.6267, 0.6666], ["O", 0.1465, 0.3226, 0.6818], ["O", 0.2651, 0.7462, 0.7266], ["O", 0.9942, 0.2731, 0.7424], ["Ta", 0.3921, 0.6356, 0.7223], ["O", 0.829, 0.1826, 0.652], ["Ta", 0.3528, 0.2054, 0.5259], ["O", 0.6705, 0.9812, 0.9624], ["O", 0.4975, 0.0112, 0.6327], ["O", 0.7093, 0.1311, 0.5896], ["Ta", 0.9807, 0.2622, 0.68], ["O", 0.1468, 0.1125, 0.9875], ["O", 0.5323, 0.2763, 0.9375], ["O", 0.7357, 0.9423, 0.661], ["O", 0.0545, 0.4116, 0.8297], ["N", 0.0269, 0.2618, 0.6177], ["Ta", 0.1971, 0.3112, 0.6243], ["Ta", 0.8221, 0.7515, 0.7532], ["O", 0.9428, 0.0564, 0.5665], ["Si", 0.255, 0.5815, 0.5838], ["O", 0.7804, 0.2703, 0.4714], ["O", 0.4668, 0.2932, 0.7427], ["Si", 0.762, 0.4723, 0.7068], ["O", 0.4855, 0.786, 0.742], ["O", 0.3151, 0.5689, 0.8016], ["O", 0.7937, 0.6162, 0.7163], ["Ta", 0.8747, 0.1891, 0.5926], ["O", 0.6297, 0.6225, 0.9857], ["Ta", 0.5531, 0.356, 0.8807], ["O", 0.1777, 0.2875, 0.8887], ["O", 0.8931, 0.9387, 0.8458], ["Ta", 0.8897, 0.1114, 0.8565], ["O", 0.7322, 0.4138, 0.7539], ["Ta", 0.6389, 0.4939, 0.7953], ["O", 0.8585, 0.3289, 0.5551], ["O", 0.1867, 0.4777, 0.6101], ["O", 0.4089, 0.0562, 0.7192], ["Ta", 0.5135, 0.4707, 0.5379], ["O", 0.0473, 0.7454, 0.8802], ["O", 0.75, 0.8129, 0.8941], ["Ta", 0.8949, 0.7648, 0.8581], ["O", 0.0334, 0.1408, 0.8209], ["Ta", 0.3359, 0.9126, 0.7419], ["O", 0.5731, 0.1043, 0.7736], ["Ta", 0.0705, 0.9288, 0.6962], ["O", 0.7493, 0.088, 0.8939], ["Si", 0.1595, 0.8279, 0.6237], ["O", 0.6989, 0.4207, 0.8562], ["O", 0.2814, 0.1561, 0.6358], ["Ta", 0.3652, 0.4012, 0.7741], ["Ta", 0.1359, 0.1499, 0.9232], ["O", 0.9637, 0.9832, 0.479], ["Si", 0.5124, 0.1574, 0.7313], ["O", 0.4654, 0.4971, 0.899], ["O", 0.7095, 0.6411, 0.7976], ["O", 0.3979, 0.3678, 0.6402], ["O", 0.4624, 0.7597, 0.9553], ["O", 0.9386, 0.8481, 0.7252], ["Ta", 0.5111, 0.4853, 0.6383], ["O", 0.4872, 0.9417, 0.9002], ["O", 0.9936, 0.7894, 0.5385], ["Ta", 0.3496, 0.9041, 0.5076], ["O", 0.6988, 0.8576, 0.7659], ["O", 0.1692, 0.9601, 0.7442], ["Ta", 0.3337, 0.0098, 0.618], ["O", 0.6224, 0.9685, 0.8357], ["O", 0.2223, 0.705, 0.6075], ["N", 0.3902, 0.925, 0.7972], ["O", 0.6163, 0.1209, 0.4425], ["O", 0.1939, 0.8087, 0.9489], ["O", 0.361, 0.3633, 0.9847], ["Si", 0.2697, 0.6004, 0.4896], ["O", 0.7698, 0.1545, 0.8149], ["O", 0.0234, 0.2626, 0.9559], ["O", 0.1646, 0.5518, 0.4566], ["O", 0.4416, 0.057, 0.4869], ["O", 0.9462, 0.4716, 0.4763], ["Si", 0.6298, 0.1125, 0.8195], ["O", 0.2424, 0.2717, 0.5631], ["Ta", 0.3496, 0.8767, 0.9296], ["O", 0.1926, 0.9734, 0.5069], ["O", 0.0102, 0.6744, 0.9607], ["O", 0.8939, 0.2799, 0.8787], ["N", 0.4865, 0.3073, 0.5364], ["O", 0.5188, 0.5445, 0.7556], ["Ta", 0.8539, 0.4433, 0.8963], ["O", 0.4059, 0.826, 0.552], ["O", 0.4025, 0.5501, 0.5825], ["O", 0.3118, 0.7276, 0.8896], ["O", 0.6401, 0.4595, 0.6778], ["Ta", 0.15, 0.6621, 0.9226], ["O", 0.3573, 0.0569, 0.5586], ["N", 0.2482, 0.286, 0.7879], ["Ta", 0.384, 0.592, 0.8548], ["O", 0.3941, 0.899, 0.4412], ["O", 0.6746, 0.4871, 0.5117], ["Si", 0.1227, 0.4195, 0.875], ["O", 0.2267, 0.5549, 0.96], ["O", 0.2602, 0.0353, 0.9159], ["Ta", 0.8162, 0.4, 0.5049], ["O", 0.6094, 0.1651, 0.694], ["N", 0.7827, 0.4465, 0.9475], ["O", 0.9219, 0.7302, 0.8003], ["N", 0.2423, 0.9113, 0.6605], ["O", 0.3054, 0.4881, 0.7253], ["O", 0.285, 0.2606, 0.4739], ["N", 0.4828, 0.4274, 0.8259], ["Ta", 0.6615, 0.0738, 0.6457], ["O", 0.0109, 0.0651, 0.9025]]}, "structure_after_r2scan": {"lattice_angstrom": [[10.99, 0.0, 0.0], [0.0, 10.99, 0.0], [0.0, 0.0, 31.946]], "sites_fractional": [["Si", 0.011, 0.0307, 0.4302], ["Si", 0.2232, 0.2283, 0.4247], ["Si", 0.0361, 0.518, 0.4345], ["Si", 0.2929, 0.788, 0.4297], ["Si", 0.4896, 0.0304, 0.4335], ["Si", 0.712, 0.2176, 0.4246], ["Si", 0.5004, 0.547, 0.4372], ["Si", 0.7164, 0.7219, 0.4185], ["Ge", 0.1175, 0.3761, 0.3867], ["Si", 0.3718, 0.1325, 0.3845], ["Ge", 0.124, 0.879, 0.3924], ["Si", 0.3767, 0.6371, 0.3863], ["Ge", 0.6045, 0.3826, 0.3937], ["Si", 0.8697, 0.1271, 0.3857], ["Ge", 0.615, 0.8895, 0.3891], ["Si", 0.8941, 0.6325, 0.3914], ["Si", 0.9955, 0.2495, 0.3431], ["Ge", 0.2497, 0.9991, 0.3437], ["Si", 0.0052, 0.7547, 0.3449], ["Ge", 0.2516, 0.5039, 0.3445], ["Si", 0.4994, 0.2548, 0.3438], ["Ge", 0.7501, 0.9986, 0.3428], ["Si", 0.5028, 0.7537, 0.3432], ["Ge", 0.7525, 0.4994, 0.3483], ["Si", 0.1236, 0.1264, 0.301], ["Si", 0.3764, 0.3736, 0.301], ["Si", 0.1236, 0.6264, 0.301], ["Si", 0.3764, 0.8736, 0.301], ["Si", 0.6236, 0.1264, 0.301], ["Si", 0.8764, 0.3736, 0.301], ["Si", 0.6236, 0.6264, 0.301], ["Si", 0.8764, 0.8736, 0.301], ["Si", 0.9986, 0.0014, 0.259], ["Si", 0.2514, 0.2486, 0.259], ["Si", 0.9986, 0.5014, 0.259], ["Si", 0.2514, 0.7486, 0.259], ["Si", 0.4986, 0.0014, 0.259], ["Si", 0.7514, 0.2486, 0.259], ["Si", 0.4986, 0.5014, 0.259], ["Si", 0.7514, 0.7486, 0.259], ["Ge", 0.1236, 0.3736, 0.216], ["Si", 0.3764, 0.1264, 0.216], ["Ge", 0.1236, 0.8736, 0.216], ["Si", 0.3764, 0.6264, 0.216], ["Ge", 0.6236, 0.3736, 0.216], ["Si", 0.8764, 0.1264, 0.216], ["Ge", 0.6236, 0.8736, 0.216], ["Si", 0.8764, 0.6264, 0.216], ["Si", 0.9986, 0.2486, 0.172], ["Ge", 0.2514, 0.0014, 0.172], ["Si", 0.9986, 0.7486, 0.172], ["Ge", 0.2514, 0.5014, 0.172], ["Si", 0.4986, 0.2486, 0.172], ["Ge", 0.7514, 0.0014, 0.172], ["Si", 0.4986, 0.7486, 0.172], ["Ge", 0.7514, 0.5014, 0.172], ["Si", 0.1236, 0.1264, 0.129], ["Si", 0.3764, 0.3736, 0.129], ["Si", 0.1236, 0.6264, 0.129], ["Si", 0.3764, 0.8736, 0.129], ["Si", 0.6236, 0.1264, 0.129], ["Si", 0.8764, 0.3736, 0.129], ["Si", 0.6236, 0.6264, 0.129], ["Si", 0.8764, 0.8736, 0.129], ["Si", 0.9989, 0.9971, 0.0865], ["Si", 0.2565, 0.251, 0.0875], ["Si", 0.9976, 0.5003, 0.0867], ["Si", 0.2523, 0.7454, 0.0868], ["Si", 0.5002, 0.0034, 0.0863], ["Si", 0.7502, 0.2474, 0.0836], ["Si", 0.5037, 0.4948, 0.0866], ["Si", 0.7495, 0.7452, 0.0881], ["Ge", 0.1216, 0.3695, 0.0453], ["Si", 0.3951, 0.1458, 0.0429], ["Ge", 0.1152, 0.8582, 0.0436], ["Si", 0.3831, 0.6233, 0.0454], ["Ge", 0.6199, 0.3683, 0.0379], ["Si", 0.8777, 0.1208, 0.0409], ["Ge", 0.6124, 0.8594, 0.0458], ["Si", 0.871, 0.6218, 0.0442], ["Si", 0.0343, 0.2175, 0.0025], ["Ge", 0.2513, 0.01, 0.0174], ["Si", 0.9672, 0.757, 0.9993], ["Ge", 0.2678, 0.4836, 0.0052], ["Si", 0.4793, 0.2847, 0.9854], ["Ge", 0.7622, 0.9624, 0.0051], ["Si", 0.5178, 0.7171, 0.9981], ["Ge", 0.7359, 0.5126, 0.9971], ["N", 0.2906, 0.7494, 0.4825], ["O", 0.0159, 0.4766, 0.9066], ["N", 0.4173, 0.5288, 0.4847], ["Ta", 0.5426, 0.8225, 0.7952], ["O", 0.3571, 0.9492, 0.9813], ["O", 0.1477, 0.9111, 0.5779], ["O", 0.8747, 0.3965, 0.6857], ["O", 0.0191, 0.0746, 0.682], ["Ta", 0.0715, 0.2707, 0.7909], ["O", 0.6142, 0.4658, 0.5884], ["O", 0.2083, 0.5241, 0.8754], ["O", 0.2129, 0.56, 0.5336], ["Ta", 0.6487, 0.9358, 0.9026], ["O", 0.8781, 0.8659, 0.9838], ["Ta", 0.0304, 0.9316, 0.5284], ["O", 0.1133, 0.1364, 0.4384], ["O", 0.0332, 0.807, 0.6447], ["O", 0.8358, 0.5915, 0.8655], ["N", 0.6254, 0.6315, 0.4429], ["O", 0.5511, 0.1889, 0.8495], ["O", 0.4891, 0.6989, 0.8334], ["O", 0.4391, 0.6127, 0.6616], ["O", 0.147, 0.3059, 0.6791], ["O", 0.2633, 0.7383, 0.7201], ["O", 0.9908, 0.2594, 0.7402], ["Ta", 0.3866, 0.6233, 0.7168], ["O", 0.8288, 0.1786, 0.6488], ["Ta", 0.3507, 0.2177, 0.5207], ["O", 0.666, 0.9662, 0.9595], ["O", 0.4995, 0.0121, 0.6265], ["O", 0.7078, 0.1289, 0.5866], ["Ta", 0.9801, 0.2542, 0.6778], ["O", 0.1434, 0.1127, 0.9866], ["O", 0.5276, 0.2729, 0.9363], ["O", 0.7328, 0.9374, 0.6567], ["O", 0.042, 0.406, 0.8277], ["N", 0.0262, 0.2532, 0.6147], ["Ta", 0.1981, 0.2948, 0.6211], ["Ta", 0.8175, 0.7543, 0.7467], ["O", 0.9384, 0.047, 0.5629], ["Si", 0.2557, 0.5658, 0.5818], ["O", 0.7811, 0.2673, 0.4684], ["O", 0.4514, 0.2835, 0.7379], ["Si", 0.7596, 0.4671, 0.7055], ["O", 0.4845, 0.7707, 0.7374], ["O", 0.3004, 0.5531, 0.8011], ["O", 0.7901, 0.6123, 0.7134], ["Ta", 0.8746, 0.1821, 0.5889], ["O", 0.627, 0.6286, 0.9841], ["Ta", 0.543, 0.3449, 0.8776], ["O", 0.1669, 0.2843, 0.8862], ["O", 0.8904, 0.9301, 0.8447], ["Ta", 0.8831, 0.1032, 0.8564], ["O", 0.726, 0.4169, 0.7537], ["Ta", 0.6278, 0.4944, 0.7942], ["O", 0.8625, 0.3216, 0.5518], ["O", 0.193, 0.4669, 0.6114], ["O", 0.4107, 0.0446, 0.715], ["Ta", 0.5215, 0.4671, 0.5349], ["O", 0.0371, 0.7317, 0.8763], ["O", 0.7396, 0.7989, 0.8891], ["Ta", 0.8855, 0.7553, 0.8542], ["O", 0.0254, 0.1349, 0.8203], ["Ta", 0.3395, 0.9006, 0.7373], ["O", 0.5697, 0.1051, 0.7705], ["Ta", 0.0735, 0.9208, 0.6905], ["O", 0.739, 0.0736, 0.8911], ["Si", 0.1564, 0.8166, 0.6174], ["O", 0.6859, 0.4168, 0.8548], ["O", 0.2748, 0.1385, 0.6243], ["Ta", 0.3564, 0.3922, 0.7718], ["Ta", 0.1294, 0.1484, 0.9223], ["O", 0.9579, 0.9878, 0.4751], ["Si", 0.5082, 0.1514, 0.7277], ["O", 0.4493, 0.4831, 0.8959], ["O", 0.6805, 0.6532, 0.7936], ["O", 0.4049, 0.3476, 0.6371], ["O", 0.4541, 0.7601, 0.955], ["O", 0.9396, 0.8437, 0.72], ["Ta", 0.5115, 0.4701, 0.6352], ["O", 0.4781, 0.9344, 0.896], ["O", 0.9784, 0.7831, 0.5287], ["Ta", 0.3431, 0.9159, 0.5078], ["O", 0.6936, 0.8609, 0.7586], ["O", 0.1732, 0.9502, 0.7382], ["Ta", 0.3416, 0.9878, 0.6078], ["O", 0.6172, 0.9553, 0.831], ["O", 0.2203, 0.6931, 0.6028], ["N", 0.3938, 0.9085, 0.7924], ["O", 0.6162, 0.116, 0.4404], ["O", 0.1836, 0.8119, 0.9446], ["O", 0.3574, 0.366, 0.9815], ["Si", 0.2726, 0.5976, 0.4891], ["O", 0.766, 0.1422, 0.8129], ["O", 0.0194, 0.2622, 0.9548], ["O", 0.1668, 0.5626, 0.4539], ["O", 0.4387, 0.0602, 0.4842], ["O", 0.9514, 0.4703, 0.4746], ["Si", 0.6252, 0.1011, 0.8166], ["O", 0.2466, 0.2893, 0.5584], ["Ta", 0.3418, 0.8757, 0.9284], ["O", 0.1852, 0.966, 0.4988], ["O", 0.0046, 0.6746, 0.9595], ["O", 0.8786, 0.2726, 0.878], ["N", 0.4964, 0.304, 0.5305], ["O", 0.5076, 0.5332, 0.7527], ["Ta", 0.8431, 0.4386, 0.8949], ["O", 0.3898, 0.861, 0.5614], ["O", 0.4045, 0.5398, 0.5798], ["O", 0.304, 0.7204, 0.8883], ["O", 0.639, 0.4522, 0.6763], ["Ta", 0.1415, 0.6598, 0.921], ["O", 0.3336, 0.0679, 0.5506], ["N", 0.2395, 0.2775, 0.7866], ["Ta", 0.3702, 0.584, 0.8537], ["O", 0.3926, 0.8999, 0.4418], ["O", 0.6825, 0.4855, 0.5093], ["Si", 0.1092, 0.4156, 0.8733], ["O", 0.2214, 0.5572, 0.9588], ["O", 0.2542, 0.0349, 0.9139], ["Ta", 0.8215, 0.3947, 0.502], ["O", 0.6058, 0.1623, 0.6905], ["N", 0.7745, 0.4511, 0.9462], ["O", 0.9067, 0.7253, 0.7953], ["N", 0.2436, 0.9024, 0.6517], ["O", 0.2942, 0.482, 0.7234], ["O", 0.2844, 0.2717, 0.4689], ["N", 0.4762, 0.4157, 0.822], ["Ta", 0.6619, 0.0719, 0.6424], ["O", 0.0024, 0.0626, 0.9028]]}, "definitions": "The barrier for holes is the channel's valence edge less the insulator's, and that for electrons is the insulator's conduction edge less the channel's. By our own rule, the glass's valence edge passes over one filled level for every 20 anions, which in oxides usually puts it 0.2 to 0.7 eV under the highest, and with nitrogen can put it further. Its conduction edge passes over up to as many empty levels that are spread over fewer than ten atoms.", "run_times": ["r²SCAN and HSE06 on the channel's crystal in our DFT code (8 atoms): 120 s on 16 vCPUs (Intel Xeon).", "melt, quench and vibrations of the glass with PET-MAD, 6 runs (102 atoms): 837 to 2,651 s each on 4 vCPUs (AMD EPYC, Intel Xeon).", "r²SCAN relaxation of the glass in our DFT code, 6 runs (102 atoms): 192 to 663 s each on 16 vCPUs (AMD EPYC, Intel Xeon).", "levels of the glass in our DFT code, once with HSE06 and twice with dielectric-dependent PBE0, 6 runs (102 atoms): 224 to 734 s each on 16 vCPUs (AMD EPYC, Intel Xeon).", "melt and quench of the insulator on the channel with PET-MAD, 10 runs (218 atoms): 1,091 to 1,811 s each on 16 vCPUs (AMD EPYC).", "r²SCAN relaxation of the stack in our DFT code, 10 runs (218 atoms): 218 to 512 s each on 16 vCPUs (AMD EPYC, Intel Xeon)."]}